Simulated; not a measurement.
{"formula": "Sc2GaC", "space_group": "C2/c", "property": "orbital make-up of the electronic states", "method": {"name": "r²SCAN, with Löwdin's projections of the states", "program": "our DFT code", "known_error": "In our tests on 61 crystals, our DFT code and VASP agreed within 0.05 eV on a centre and 1 point on a share nine times in ten, but another choice of orbitals often changes a share by 10 to 60% of itself, and typically moves a centre by 0.1 eV, or by 0.3 for an early metal's d and 0.7 for a metal's p."}, "notes": ["Our DFT code projects the states on free atoms' orbitals, made orthogonal by Löwdin's method, and our own script averages over energy, so counts and shares are approximate.", "A shell's centre is the mean energy of the middle 80% of its filled states, over all its element's atoms, and its marks are the means around their 10% and 90% points. Its count includes its share of the bonds, so a formally empty shell has one too.", "Energies are from the Fermi level, and states are counted down to −17 eV. A shell may have gaps between its marks, so its centre is a mean and needn't be a level. Weight in a distant band can pull a mark far out, and the centre too.", "Densities of states are of both spins, and are converged to about 5%, except beside narrow peaks and in dips. Those at the Fermi level are averaged over about 0.1 eV, so beside a steep edge they take in its tail.", "The rest of the states lies in shells that aren't named, such as most elements' outer s, or in no orbital, as between the atoms. Most metals' empty p shells aren't projected on, so their neighbours' counts and shares take in part of that weight.", "The d shell of Sc is wide enough to take in part of the neighbours' states, so its weight in the filled states and at the Fermi level can be too high."], "values": {"filled_shells": {"Sc 3d": {"electrons_per_atom": 1.7, "centre_eV": null, "lower_mark_eV": null, "upper_mark_eV": -0.2}, "Ga 4s": {"electrons_per_atom": 1.3, "centre_eV": -5.31, "lower_mark_eV": -7.5, "upper_mark_eV": -2.5}, "Ga 4p": {"electrons_per_atom": 2.3, "centre_eV": -1.54, "lower_mark_eV": null, "upper_mark_eV": -0.1}, "C 2p": {"electrons_per_atom": 3.5, "centre_eV": -1.78, "lower_mark_eV": -3.0, "upper_mark_eV": -0.8}}, "states_at_the_fermi_level_per_eV_per_atom": 0.51, "mean_states_per_eV_per_atom_in_ranges_from_the_fermi_level": {"−1.5 to 0 eV": 0.77, "−0.3 to 0 eV": 0.98, "0 to 0.3 eV": 0.23, "0 to 1.5 eV": 0.35}, "shares_at_the_fermi_level_percent": {"Ga 4p": 46, "Sc 3d": 43, "C 2p": 3, "Ga 4s": 2, "the rest": 5}, "states_at_the_fermi_level_per_eV_per_atom_of_its_element": {"Sc 3d": 0.44, "Ga 4s": 0.044, "Ga 4p": 0.94, "C 2p": 0.069}}, "structure": {"cell": {"a": 9.893, "b": 5.711, "c": 15.02, "beta": 102.67}, "sites": [["Sc", "8f", 0.0541, 0.0829, 0.9136], ["Sc", "8f", 0.1111, 0.4159, 0.0835], ["Sc", "8f", 0.2225, 0.417, 0.4165], ["Ga", "4e", 0, 0.5431, 0.25], ["Ga", "8f", 0.1866, 0.1033, 0.2501], ["C", "4c", 0.25, 0.25, 0], ["C", "8f", 0.0825, 0.2473, 0.5]], "relaxed_in": "r²SCAN", "starting_structure": "a calculated one from the Open Quantum Materials Database"}, "ground_state": {"method": "r²SCAN", "program": "our DFT code", "energy_above_hull_meV_per_atom": 70, "magnetic_order": "none"}, "notes_on_the_results": {"notes": ["Part of Sc 3d lies far down, among the s bands, which pull its lower mark down to −6.8 eV, and can pull its centre too, which comes out at −1.80 eV, so neither is given as a value.", "Part of Ga 4p lies far down, among the s bands, which pull its lower mark down to −5.8 eV, so that isn't given as a value.", "Within 1.5 eV of the Fermi level the density of states, per eV and atom and averaged over about 0.1 eV, is highest (1.17) at −1.00 eV. It stays above half of that from −2.08 to −0.83 eV, which reaches beyond those 1.5 eV. Within 1.5 eV of the Fermi level it is lowest (0.18) at +0.25 eV."]}, "run_times": {"this_property": ["Our DFT code, r²SCAN single point with density of states (24 atoms, 192 k-points, 980-point k-mesh for the density of states): 3.8 min on 16 vCPUs (Intel Xeon)."]}}